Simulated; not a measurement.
{"formula": "GdAu2In", "space_group": "Fm-3m", "property": "magnetic moments under pressure", "method": {"name": "r²SCAN, from cells of slightly less and more volume with the shape and atoms relaxed, at 0 K", "program": "dft", "known_error": "In our tests of r²SCAN on three strongly magnetic metals, the net moment's fall with pressure was within 12% of the measured one in two of them, but three times too small in YFe₂, and in 29 crystals whose d ln m/d ln V was 1 or more, another meta-GGA found no magnetic order in half, and typically differed by a factor of two in the rest."}, "notes": ["The values leave out spin–orbit coupling.", "The remaining notes are on the crystal's structure and ground state.", "r²SCAN can choose the wrong magnetic order in a metal."], "caution": "The crystal's structure or ground state is in some doubt; see the notes after the results.", "structure": {"cell": {"a": 6.996}, "sites": [["Gd", "4a", 0, 0, 0], ["Au", "8c", 0.25, 0.25, 0.25], ["In", "4b", 0.5, 0.5, 0.5]], "relaxed_in": "r²SCAN", "starting_structure": "a measured one from the Crystallography Open Database"}, "values": {"log_moment_slope_with_log_volume": 0.04, "hydrostatic_bulk_modulus_GPa": 97.1}, "ground_state": {"method": "r²SCAN", "program": "dft", "energy_above_hull_meV_per_atom": 0, "magnetic_order": "antiferromagnetic", "kind_of_order_is_decided_in_this_method": false}, "notes_on_the_results": {"notes": ["With 2% less and more volume (steps of 0.02 in ln V), and the shape and atoms relaxed, in the same magnetic order, the pressure changes by +2.04 and −1.84 GPa, which is a bulk modulus of 97.1 GPa.", "The integral of the spin density's size, which is 1.84 μB per atom, changes by −0.08% when squeezed and by +0.09% when stretched, so d ln m/d ln V is 0.04.", "The remaining notes are on the crystal's structure and ground state.", "The magnetic order is undecided, since the lowest states are too close to rank with confidence."]}, "run_times": {"this_property": ["r²SCAN relaxation in a fixed cell, 7 runs (8 atoms, 500 k-points, spin-polarised): from 9 s (1 step) to 23 s (3 steps) on 16 vCPUs (AMD EPYC), summing to 1.8 min."]}}